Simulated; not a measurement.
{"formula": "Sr3(BO3)P", "space_group": "P6_3/mmc", "property": "elastic stiffness", "method": {"name": "r²SCAN, from the stresses under strains of about 1% with the atoms relaxed, at 0 K", "program": "dft", "known_error": "In our tests of r²SCAN on semiconductors and insulators without moments, the bulk modulus was typically 6% from the measured one (167 crystals), and the shear modulus 4%, mostly too high (57)."}, "notes": ["The constants are the independent ones, in Voigt's notation, with x along a and y in the plane of a and b.", "The first three moduli are a polycrystal's, as Hill's means of Reuss's and Voigt's bounds, and they give the sound speeds and the Debye temperature. The hydrostatic bulk modulus is a single crystal's, in the limit of zero pressure. The minimum conductivity is Cahill's estimate of what vibrations alone would carry in the same solid fully disordered, at high temperature, and isn't the crystal's.", "An elastically stable crystal can still have unstable vibrations.", "The remaining notes are on the crystal's structure and ground state.", "The gap in r²SCAN is typically 20 to 30% too narrow, by our tests."], "values": {"bulk_modulus_GPa": 60.8, "shear_modulus_GPa": 41.4, "young_modulus_GPa": 101, "poisson_ratio": 0.22, "elastically_stable": true, "elastic_constants_GPa": {"C11": 146, "C12": 38.4, "C13": 29.9, "C33": 82.1, "C44": 33.8}, "density_g_per_cm3": 3.83, "hydrostatic_bulk_modulus_GPa": 58.3, "bulk_modulus_bounds_GPa": [58.3, 63.3], "shear_modulus_bounds_GPa": [40.1, 42.6], "universal_anisotropy_index": 0.4, "bulk_over_shear_modulus": 1.47, "young_moduli_along_x_y_z_GPa": [129, 129, 72.4], "linear_compressibilities_along_x_y_z_per_TPa": [3.91, 3.91, 9.33], "longitudinal_sound_speed_km_per_s": 5.5, "transverse_sound_speed_km_per_s": 3.28, "mean_sound_speed_km_per_s": 3.64, "debye_temperature_K": 405, "minimum_lattice_thermal_conductivity_W_per_m_K": 0.94}, "structure": {"cell": {"a": 5.262, "c": 12.742}, "sites": [["Sr", "2b", 0, 0, 0.25], ["Sr", "4f", "1/3", "2/3", 0.6009], ["B", "2c", "1/3", "2/3", 0.25], ["P", "2a", 0, 0, 0], ["O", "6h", 0.4845, 0.969, 0.25]], "relaxed_in": "r²SCAN", "starting_structure": "a measured one from the Crystallography Open Database"}, "ground_state": {"method": "r²SCAN", "program": "dft", "energy_above_hull_meV_per_atom": 0, "magnetic_order": "none"}, "run_times": {"this_property": ["r²SCAN relaxation in a fixed cell for the elastic constants, 5 runs (16 atoms, 108 k-points): from 6 s (1 step) to 17 s (4 steps) on 16 vCPUs (AMD EPYC), summing to 54 s."]}}